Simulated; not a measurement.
{"formula": "BaAs2", "space_group": "Pc", "property": "point defect", "of": {"defect": "P on As's site", "site": ["As", "2a", 0.1051, 0.4885, 0.2394]}, "method": {"name": "r²SCAN+rVV10 supercell at one k-point, searched from several starting structures in PBEsol, corrected for its size, and set against HSE06's band edges", "program": "VASP 6.6.1, with our DFT code for the band edges and the permittivity, and pydefect 0.10.1 for the correction", "known_error": "This sort of defect wasn't checked systematically, but donors' levels deeper than 0.1 eV were 0.4 eV from measured ones on average, and anion vacancies' 0.6 eV; formation energies were 0.5 eV off for Schottky and Frenkel pairs, nearly all in halides, and a like calculation of neutral oxygen vacancies was 0.8 eV off."}, "notes": ["An electron that might trap itself beside it wasn't sought. Only the nearest neighbours are listed, so longer bonds may be left out."], "caution": "Some of these results are doubtful; see the notes after them.", "values": {"host_band_gap_eV": 0.82, "stable_charges": [0], "transition_levels": [], "formation_energy_with_fermi_level_at_valence_band_top_eV": {"0": 0.07}, "formation_energy_with_fermi_level_in_mid_gap_eV": 0.07, "growth_for_these_energies": {"favours_the_defect": "most", "chemical_potentials_from_elements_at_0_K_eV": {"P": -0.29, "As": -0.22}, "in_equilibrium_with": ["solid Ba₃As₄ (structure by analogy)", "solid BaP₃ from the Materials Project"]}}, "structure": {"cell": {"a": 6.58, "b": 12.606, "c": 8.099, "beta": 127.96}, "sites": [["Ba", "2a", 0, 0.0771, 0], ["Ba", "2a", 0.2791, 0.2741, 0.5697], ["Ba", "2a", 0.5516, 0.4163, 0.2027], ["As", "2a", 0.1051, 0.4885, 0.2394], ["As", "2a", 0.4305, 0.0777, 0.9055], ["As", "2a", 0.5727, 0.1083, 0.4622], ["As", "2a", 0.7189, 0.155, 0.2526], ["As", "2a", 0.8529, 0.3439, 1.0026], ["As", "2a", 0.898, 0.3467, 0.7138]], "relaxed_in": "r²SCAN+rVV10", "starting_structure": "a measured one from the Crystallography Open Database"}, "ground_state": {"method": "r²SCAN+rVV10", "program": "our DFT code", "energy_above_hull_meV_per_atom": 0, "magnetic_order": "none"}, "notes_on_the_results": {"notes": ["Charges from +2 to −2 were calculated, in a supercell of 54 atoms whose images lie 10.4 Å apart. There, at one mean-value k-point, away from Γ, VASP relaxed 19 defect structures with PBEsol, and then, with r²SCAN+rVV10, the best at each charge that the defect held. A relaxation stops, often at its first step in the second functional, once it is predicted to gain under 4 meV more in the first or 8 meV in the second, and that gain is counted. One that runs out of steps may have up to 50 meV left. The size correction (after Kumagai and Oba) uses a static permittivity of 16 to 22 by axis. Of three sites it is on the one that is lowest at a charge of 0, by 0.08 and 0.14 eV in PBEsol. Its other charges were started only there, and on another site its levels may differ. Of the six sites that As has, only three were calculated.", "Aligned by the mean electrostatic potential, HSE06's valence-band top lies 0.19 eV below r²SCAN+rVV10's, and its conduction-band bottom 0.13 eV above r²SCAN+rVV10's, whose gap is 0.50 eV with the supercell's settings. Unless it is said below, a deep level stays put while those edges move, so its depth changes by that edge's shift.", "The defect is neutral at every Fermi level, with no level in the gap.", "At a charge of 0, it has 2 As at 2.31 Å, where As had 2 As at 2.42 Å.", "With the Fermi level at the valence-band top, the formation energy is 1.10 eV at a charge of +2. By these runs that charge is never stable, and in a larger cell the defect may not keep it.", "The remaining notes are on the crystal's structure and ground state.", "At its size, the gap in r²SCAN+rVV10 is typically 20 to 40% too narrow, by our tests, and can be under half the real one."]}, "run_times": {"this_property": ["Our DFT code, r²SCAN single point (18 atoms, 18 k-points): 29 s on 4 vCPUs (AMD EPYC).", "Our DFT code, r²SCAN single point (18 atoms, 80 k-points): 26 s on 16 vCPUs (AMD EPYC).", "Our DFT code, r²SCAN single point with band energies, 2 runs (18 atoms, 48 k-points): 47 s (bands at 21 k-points) and 56 s (bands at 108 k-points) on 16 vCPUs (AMD EPYC).", "Our DFT code, r²SCAN single point with band energies (18 atoms, 40 k-points, bands at 4 k-points): 43 s on 4 vCPUs (AMD EPYC).", "Our DFT code, HSE06 single point with band energies (18 atoms, 32 k-points, bands at 5 k-points): 5.3 min on 32 vCPUs (AMD EPYC).", "Our DFT code, r²SCAN DFPT Γ-point phonons, permittivity and Born charges with their ground state (18 atoms, 80 k-points, 196-point k-mesh for the density and further k-points of its own for the field's response): 11 min on 16 vCPUs (AMD EPYC).", "pydefect, finite-size charge corrections, 15 runs: 2 to 3 s each on 4 vCPUs (AMD EPYC), summing to 32 s.", "Its runs, timed or not, include those on the perfect crystal, and any on an element, but not those behind its hull of competing phases."]}}